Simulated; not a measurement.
{"formula": "Rb2CrI2Cl2", "space_group": "Cmce", "property": "band gap", "method": {"name": "HSE06, without phonons or spin–orbit coupling, but for the values that name the coupling", "program": "dft", "known_error": "In our tests on 44 magnetic insulators of 3d metals, HSE06 missed the measured gap, mostly an edge of absorption, by 0.7 eV on average, and was usually too wide."}, "notes": ["HSE06's band edges were sought on its k-mesh, at points where the ground state's bands lie at or near their edges, and where its own levels pointed to a narrower gap. So a place that symmetry doesn't fix is usually taken from those bands, and is only rough.", "Excitations within a partly filled d shell can absorb light far below this gap.", "That is with the moments along c, and is only an estimate, since a magnet's band edges may be other states in the two methods.", "Coordinates of k are in the reciprocal axes of the conventional cell.", "The remaining notes are on the crystal's structure and ground state.", "r²SCAN+U+rVV10 can choose the wrong magnetic order, or give one to a crystal that really has none."], "caution": "The crystal's structure or ground state is in some doubt; see the notes after the results.", "values": {"band_gap_eV": 2.89, "gap_type": "direct", "valence_top_at": "near k = (1, 0.33, 0)", "conduction_bottom_at": "near k = (1, 0.33, 0)", "least_direct_gap_eV": 2.89, "band_gap_with_spin_orbit_eV": 2.88, "sizes_of_the_largest_moments_within_atomic_spheres_μB": {"Cr": 3.49}}, "structure": {"cell": {"a": 17.417, "b": 7.324, "c": 7.324}, "sites": [["Rb", "8d", 0.3733, 0, 0], ["Cr", "4a", 0, 0, 0], ["I", "8d", 0.162, 0, 0], ["Cl", "8f", 0, 0.2311, 0.2311]], "relaxed_in": "r²SCAN+U+rVV10 (U = 1 eV on Cr)", "starting_structure": "a calculated one from the Materials Project"}, "ground_state": {"method": "r²SCAN+U+rVV10", "program": "dft", "energy_above_hull_meV_per_atom": 0, "band_gap_eV": 1.39, "band_gap_with_spin_orbit_eV": 1.38, "magnetic_order": "ferromagnetic", "kind_of_order_is_decided_in_this_method": false}, "notes_on_the_results": {"notes": ["Both edges belong to the majority spin.", "The gap with spin–orbit coupling is HSE06's, less the 0.01 eV that the coupling takes from the gap in r²SCAN+U+rVV10 on this structure.", "The remaining notes are on the crystal's structure and ground state.", "Learned potentials relaxed some other structures of this formula and put them higher, and DFT didn't calculate them, so one may still be lower.", "The magnetic order is undecided, since the lowest states are too close to rank with confidence.", "The gap depends on the order: in r²SCAN+U+rVV10 and on the same k-points, another state, with opposed spins and no net moment, has a gap that is 0.09 eV wider."]}, "run_times": {"this_property": ["HSE06 single point with band energies, 2 runs (14 atoms, 3×3×3 k-mesh, spin-polarised): 38 s (bands at 7 k-points) and 42 s (bands at 1 k-point) on 16 vCPUs (AMD EPYC)."]}}